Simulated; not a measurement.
{"formula": "Mg10Ag3Ga3", "space_group": "P-62m", "property": "optical response and colour of a metal", "method": {"name": "r²SCAN", "program": "dft", "known_error": "In our tests on 21 metals, its reflectance near 633 nm missed the measured one by 4 percentage points in the median, but by 19 to 28 in copper, TiN and AuAl₂, and in an earlier test by 38 in VN."}, "notes": ["The spectrum is that of independent particles, without local fields or spin–orbit coupling. The free electrons' damping isn't calculated, but taken as 0.1 eV. The transitions between bands are smeared by 0.1 eV, and their lifetimes, which would smooth peaks and dips, are left out.", "A reflectance is a flat surface's at normal incidence, and the colour is that of its mirror reflection in daylight. They and ε are means over polarisations. The film is free-standing and has that mean ε, and the sunlight is AM1.5G. The sphere is far smaller than the wavelength, and a value for a range is a mean over photon energy.", "The lowest plasmon is taken as the first energy at which ε₁ rises through zero with an ε₂ under 2, or under 5 if that zero is sharp. The strongest peak of energy loss can lie far higher. Over 8 eV ε₁ often grazes zero, so the plasmon can be many eV wide, and another zero could have counted. Its energy hasn't been tested against measurement."], "structure": {"cell": {"a": 8.046, "c": 5.653}, "sites": [["Mg", "3f", 0.2439, 0, 0], ["Mg", "3g", 0.742, 0, 0.5], ["Mg", "4h", "1/3", "2/3", 0.253], ["Ag", "3f", 0.6019, 0, 0], ["Ga", "3g", 0.3907, 0, 0.5]], "relaxed_in": "r²SCAN", "starting_structure": "a calculated one from the Alexandria database"}, "values": {"unscreened_plasma_energy_of_free_electrons_eV": 4.43, "polarisation_of_plasmon_and_onset": "none, as they are those of the mean ε", "lowest_plasmon_eV": 11.24, "interband_onset_eV": null, "reflectance_percent": {"450 nm": 81, "550 nm": 79, "633 nm": 80, "650 nm": 80}, "permittivity_at_633_nm": {"ε1": -28, "ε2": 24}, "interband_ε2": {"0.5 eV": 107, "0.75 eV": 100, "1 eV": 78, "1.25 eV": 59, "1.5 eV": 48, "2 eV": 22, "3 eV": 6.8, "5 eV": 1.7}, "plasmonic_quality_−ε1/ε2_at_633_nm": 1.2, "colour_CIELAB": {"L*": 91, "a*": 1, "b*": -1, "C*": 1}, "sunlight_absorbed_by_an_opaque_piece_percent": 21, "daylight_through_a_10_nm_film_percent": 16, "width_of_hyperbolic_range_eV": 0.0, "absorption_of_a_small_sphere_in_water_um2_per_um3": {"400 to 700 nm": 8.2, "700 to 1350 nm": 2.1}, "mean_interband_ε2_from_800_to_2500_nm": 77}, "ground_state": {"method": "r²SCAN", "program": "dft", "energy_above_hull_meV_per_atom": 22, "magnetic_order": "none"}, "notes_on_the_results": {"notes": ["The free electrons' plasma energy is 4.43 eV (4.4 across c and 4.5 along c). With the transitions between bands, the lowest plasmon lies at 11.24 eV, where the mean ε₁ rises through zero and ε₂, with the free electrons' part, is 0.46.", "The mean ε₂ of the transitions between bands is already over 1 at 0.3 eV, the lowest energy that is looked at, so no onset is given. A clear window, in which it stays under 1 just above the plasmon, is looked for only where the plasmon lies under 5 eV.", "At 633 nm, depending on the polarisation, it reflects 79% across c and 82% along c, a contrast of 3 points.", "The absorption of a small sphere of it in water has no strong, clear peak between 0.5 and 5 eV, but rises to 247 μm² per μm³ by 5 eV. The sphere's plasmon needs ε₁ near −3.5 and a small ε₂."]}, "run_times": {"this_property": ["r²SCAN single point with independent-particle optics (16 atoms, 288 k-points, 191 bands, k·p interpolation between the k-points): 3.0 min on 4 vCPUs (AMD EPYC)."]}}